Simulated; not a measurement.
{"formula": "SrCaB5O9Cl·H2O", "space_group": "P1", "property": "band gap", "method": {"name": "HSE06, without phonons or spin–orbit coupling, but for the values that name the coupling", "program": "dft"}, "notes": ["Coordinates of k are in the reciprocal axes of the conventional cell."], "caution": "The crystal's structure or ground state is in some doubt; see the notes after the results.", "structure": {"cell": {"a": 6.384, "b": 6.464, "c": 6.621, "alpha": 75.85, "beta": 60.99, "gamma": 60.75}, "sites": [["Sr", "1a", 0.0281, -0.0275, -0.0132], ["Ca", "1a", 0.8871, 0.4576, 0.4484], ["H", "1a", -0.1093, 0.5753, 0.9981], ["H", "1a", 0.1861, 0.4042, 0.9389], ["B", "1a", 0.3522, 0.9789, 0.3301], ["B", "1a", 0.3779, 0.5693, 0.439], ["B", "1a", 0.4911, 0.1296, 0.5397], ["B", "1a", 0.5918, 0.0258, 0.8785], ["B", "1a", 0.9554, 0.8992, 0.4814], ["O", "1a", 0.0365, 0.5427, 0.0333], ["O", "1a", 0.1063, 0.0323, 0.3193], ["O", "1a", 0.1312, 0.6404, 0.4551], ["O", "1a", 0.2855, 0.1394, 0.497], ["O", "1a", 0.3972, 0.109, 0.8036], ["O", "1a", 0.4733, 0.7298, 0.4053], ["O", "1a", 0.5402, 0.3427, 0.4697], ["O", "1a", 0.5494, 0.0113, 0.1018], ["O", "1a", 0.7475, 0.9305, 0.4293], ["O", "1a", 0.8524, 0.9661, 0.7203], ["Cl", "1a", 0.6253, 0.5113, 0.9138]], "relaxed_in": "r²SCAN", "starting_structure": "a calculated one from the Materials Project"}, "values": {"band_gap_eV": 7.15, "gap_type": "indirect", "valence_top_at": "zone-boundary point k = (0.5, 0.5, 0.5)", "conduction_bottom_at": "Γ", "least_direct_gap_eV": 7.32, "least_direct_gap_at": "Γ", "band_gap_with_spin_orbit_eV": 7.15}, "ground_state": {"method": "r²SCAN", "program": "dft", "energy_above_hull_meV_per_atom": 0, "band_gap_eV": 6.08, "magnetic_order": "none"}, "notes_on_the_results": {"notes": ["Spin–orbit coupling doesn't change the gap in r²SCAN on this structure, and so is taken not to change HSE06's.", "The remaining notes are on the crystal's structure and ground state.", "The crystal's relaxation moved far from the starting structure."], "on_the_method": {"known_error": "In our tests on 19 crystals other than halides to which it gave over 6 eV, HSE06 missed the measured gap, mostly an edge of absorption, by 0.65 eV on average, and was usually too narrow."}}, "run_times": {"this_property": ["HSE06 single point with band energies (20 atoms, 3×3×3 k-mesh, bands at 7 k-points): 26 s on 16 vCPUs (AMD EPYC).", "r²SCAN+SOC single point with band energies (20 atoms, 4×4×4 k-mesh, with a search for the band edges over many further k-points): 57 s on 16 vCPUs (AMD EPYC).", "Together these used 22 vCPU-minutes.", "Of these, the runs added for a study of the band edges with spin–orbit coupling (methods run: r²SCAN+SOC) used 15 vCPU-minutes.", "A calculation may also rest on runs that weren't added for it."]}}